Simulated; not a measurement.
{"formula": "CaY2Pt3", "space_group": "P4/mmm", "property": "electric field gradients and quadrupole couplings", "method": {"name": "r²SCAN", "program": "dft", "known_error": "In our tests on 74 crystals, 83 quadrupole couplings of various elements lay typically 10% from the measured ones, and within 25% four times in five, though small ones can be far off."}, "notes": ["Spin–orbit coupling is left out, which can move the gradients at and beside Pt. In our tests it moved some heavy elements' by next to nothing, and Bi's in Bi₂Se₃ by over half."], "caution": "Some of these results are doubtful; see the notes after them.", "values": {"sites": null}, "structure": {"cell": {"a": 3.477, "c": 10.513}, "sites": [["Ca", "1a", 0, 0, 0], ["Y", "2g", 0, 0, 0.3325], ["Pt", "1d", 0.5, 0.5, 0.5], ["Pt", "2h", 0.5, 0.5, 0.1813]], "relaxed_in": "r²SCAN", "starting_structure": "a calculated one from the Alexandria database"}, "ground_state": {"method": "r²SCAN", "program": "dft", "energy_above_hull_meV_per_atom": 39, "magnetic_order": "none"}, "notes_on_the_results": {"notes": ["The gradients are for atoms at rest. Vzz is the tensor's principal value of largest size, in 10²¹ V/m², and η its asymmetry. A site's number counts its element's sites in the structure's order. None is given as a value, since a gradient at Pt didn't settle.", "The gradient at Pt1 didn't settle, since its Vzz of about −1.14 changes by 0.77 on a coarser mesh of k-points.", "The gradient at Pt2 didn't settle, since its Vzz of about −0.90 changes by 0.70 on a coarser mesh of k-points.", "Vzz at other sites: Ca −0.52, Y +0.82.", "At another element's site that isn't called unsure, a coarser mesh of k-points may change the gradient by up to a quarter, or by 0.04 × 10²¹ V/m² where it is small."]}, "run_times": {"this_property": ["r²SCAN single point with electric field gradients (6 atoms, 3,240 k-points, 800 eV cutoff): 22 s on 16 vCPUs (AMD EPYC).", "r²SCAN single point with electric field gradients (6 atoms, 1,452 k-points, 800 eV cutoff): 38 s on 4 vCPUs (AMD EPYC).", "Together these used 8.4 vCPU-minutes."]}}